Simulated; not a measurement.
{"formula": "CsK2CoH6", "space_group": "R-3", "property": "band gap", "method": {"name": "HSE06, without phonons or spin–orbit coupling, but for the values that name the coupling", "program": "dft", "known_error": "In our tests on eight compounds of Cr, Fe, Co or Ni without moments, HSE06's gap was always wider than the measured one, by 0.5 to 2.3 eV, about as much as it lay above plain r²SCAN's."}, "notes": ["If this gap lies between the filled and the empty d levels of Co, HSE06 may overstate it, since in pyrite it sets such levels over 1 eV farther apart than GW does (Zhang and Jiang, 2021, Front. Chem. 9, 747972).", "Coordinates of k are in the reciprocal axes of the conventional cell."], "structure": {"cell": {"a": 6.167, "c": 14.044}, "sites": [["Cs", "3a", 0, 0, 0], ["K", "6c", 0, 0, 0.2597], ["Co", "3b", 0, 0, 0.5], ["H", "18f", 0.021, 0.2152, 0.5637]], "relaxed_in": "r²SCAN", "starting_structure": "a calculated one from the Alexandria database"}, "values": {"band_gap_eV": 4.27, "gap_type": "direct", "valence_top_at": "zone-boundary point k = (0, 0.5, 1)", "conduction_bottom_at": "zone-boundary point k = (0, 0.5, 1)", "least_direct_gap_eV": 4.27, "band_gap_with_spin_orbit_eV": 4.22}, "ground_state": {"method": "r²SCAN", "program": "dft", "energy_above_hull_meV_per_atom": 37, "band_gap_eV": 2.56, "magnetic_order": "none"}, "notes_on_the_results": {"notes": ["The valence bands are as high at the zone-boundary point k = (0.5, 0, 0.5), to within 0.01 eV.", "The gap with spin–orbit coupling is HSE06's, less the 0.05 eV that the coupling takes from the gap in r²SCAN on this structure."]}, "run_times": {"this_property": ["HSE06 single point with band energies (10 atoms, 4×4×4 k-mesh, bands at 1 k-point): 22 s on 16 vCPUs (Intel Xeon).", "r²SCAN+SOC single point with band energies (10 atoms, 4×4×4 k-mesh, with a search for the band edges over many further k-points): 5 s on 16 vCPUs (Intel Xeon).", "Together these used 7.2 vCPU-minutes.", "Of these, the runs added for a study of the band edges with spin–orbit coupling (methods run: r²SCAN+SOC) used 80 vCPU-seconds.", "A calculation may also rest on runs that weren't added for it."]}}